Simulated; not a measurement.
{"formula": "CrV3S6", "space_group": "P-1", "property": "relaxed structure and formation energy", "method": {"name": "r²SCAN", "program": "dft", "known_error": "On magnetic metals in our tests, it missed measured formation enthalpies by 0.08 eV per atom and volumes by 2% on average. Its competing phases and elements may have used any of our builds. Put on one zero, their energies agreed within 0.13 meV per atom in nine of ten, but about one magnetic run in fifty ended in another state."}, "notes": ["A learned potential took the relaxation's first steps, and DFT finished it. No distortion of lower symmetry was looked for, except any that an order of spins or orbitals brings, so the crystal may be unstable against one.", "The hull is built from a list of measured and predicted phases of these elements, in the same method. Most of those were relaxed by a learned potential and then loosely by DFT, which in a few left the potential's cell as it was.", "In our tests the cohesive energies of 22 transition metals missed by 0.4 eV per atom on average, and a compound carries its elements' errors in proportion.", "The states at the Fermi level are averaged over about 0.1 eV.", "A label such as V1 counts that element's sites, in the structure's order.", "Through its 6 S, Cr shares faces with 2 V, and corners with 12 V. Through its 6 S, V1 shares edges with 6 V, and corners with 6 Cr. Through its 6 S, V2 shares a face with 1 Cr, edges with 6 V, and corners with 3 Cr.", "The formation energy is relative to antiferromagnetic bcc Cr, bcc V and orthorhombic S₈.", "Without a U, r²SCAN can turn an insulating sulfide or selenide with moments into a metal, as r²SCAN did GaV₄S₈ in our tests, though most such metals had no gap in HSE06 either.", "r²SCAN can give a metal moments that are too large, or that the real one lacks, and can choose the wrong order."], "caution": "Some of these results are doubtful; see the notes after them.", "structure": {"cell": {"a": 5.856, "b": 5.934, "c": 6.562, "alpha": 90.07, "beta": 115.7, "gamma": 120.33}, "sites": [["Cr", "1a", 0, 0, 0], ["V", "1g", 0, 0.5, 0.5], ["V", "2i", 0.3631, 0.1835, 0.5141], ["S", "2i", 0.1507, 0.9136, 0.739], ["S", "2i", 0.1599, 0.7493, 0.2454], ["S", "2i", 0.5008, 0.5901, 0.7514]], "relaxed_in": "r²SCAN", "before_relaxation": {"source": "a calculated one from the Alexandria database", "space_group": "P-1", "cell": {"a": 5.624, "b": 5.716, "c": 6.53, "alpha": 90.55, "beta": 114.69, "gamma": 119.3}, "sites": [["Cr", "1a", 0, 0, 0], ["V", "1g", 0, 0.5, 0.5], ["V", "2i", 0.3719, 0.2147, 0.5054], ["S", "2i", 0.1549, 0.9166, 0.7356], ["S", "2i", 0.1679, 0.7543, 0.2508], ["S", "2i", 0.4976, 0.5826, 0.7663]]}}, "values": {"formation_energy_eV_per_atom": -1.149, "energy_above_hull_meV_per_atom": 39, "cohesive_energy_eV_per_atom": 4.67, "band_gap_eV": 0.0, "states_at_fermi_level_per_eV_per_atom": 0.27, "unenhanced_sommerfeld_coefficient_mJ_per_K2_per_mol_of_atoms": 0.63, "density_g_per_cm3": 3.88, "volume_Å3_per_atom": 17.0, "magnetic_order": "antiferromagnetic", "kind_of_order_is_decided_in_this_method": true, "net_moment_μB_per_formula_unit": 0.0, "dimensions_of_bonding": 3, "is_polar": false, "nearest_neighbours_Å": {"V–S": 2.35, "Cr–S": 2.4}, "neighbours": {"Cr": "6 S (2 at 2.40 and 4 at 2.41 Å) and 2 V at 2.92 Å [CrS₆ octahedron]", "V1": "6 S (4 at 2.41 and 2 at 2.42 Å) [VS₆ octahedron]", "V2": "6 S at 2.35 to 2.50 Å and 1 Cr at 2.92 Å [VS₆ octahedron, angles 85 to 95°]", "S1": "1 Cr at 2.40 Å and 3 V (2 at 2.42 and 1 at 2.46 Å)", "S2": "3 V (1 at 2.35, 1 at 2.41 and 1 at 2.50 Å) and 1 Cr at 2.41 Å", "S3": "3 V (1 at 2.37 and 2 at 2.41 Å) and 1 Cr at 2.41 Å"}, "shortest_distances_of_other_pairs_Å": {"V–V": 3.27}, "lowest_mixture_of_other_formulas": [{"formula": "V5S8", "space_group": "C2/m", "share_of_atoms": 0.487, "formation_energy_eV_per_atom": -1.2, "structure_is_from": "the Materials Project"}, {"formula": "V3S4", "space_group": "C2/m", "share_of_atoms": 0.263, "formation_energy_eV_per_atom": -1.304, "structure_is_from": "the Materials Project"}, {"formula": "Cr2S3", "space_group": "R-3", "share_of_atoms": 0.25, "formation_energy_eV_per_atom": -1.044, "structure_is_from": "the Materials Project"}], "energy_above_that_mixture_meV_per_atom": 39}, "notes_on_the_results": {"notes": ["Another structure of this formula, one built by analogy with a form of CrNb₃S₆, in space group P6_322, lies 19 meV per atom above the crystal.", "Against the structure on which the magnetic orders were first compared, the lowest one's relaxation strains the crystal by up to 1.8% and shifts atoms by up to 0.13 Å.", "It has no gap, as the valence and conduction bands overlap, by at least 0.22 eV."]}, "run_times": {"relaxation_and_ground_state": ["The learned potential PET-OMat, first guess at the structure, which DFT may not use (10 atoms): 10 s on 4 vCPUs (Intel Xeon).", "r²SCAN single point (10 atoms, 60 k-points, spin-polarised): 3.5 min on 4 vCPUs (AMD EPYC).", "r²SCAN relaxation, 8 runs (spin-polarised): from 26 s (20 atoms, 60 k-points, 7 steps) to 62 s (10 atoms, 294 k-points, 5 steps) on 16 vCPUs (AMD EPYC), summing to 5.5 min.", "r²SCAN single point, 27 runs: from 10 s (10 atoms, 294 k-points, light settings) to 60 s (20 atoms, 350 k-points, spin-polarised) on 16 vCPUs (AMD EPYC), summing to 11 min.", "r²SCAN single point with band energies, 2 runs (20 atoms, 350 k-points, spin-polarised): 71 s (bands at 37 k-points) and 2.1 min (bands at 354 k-points) on 16 vCPUs (AMD EPYC).", "Together these used 5.5 vCPU-hours."]}}